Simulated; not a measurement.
{"formula": "CoPdSn4", "space_group": "R-3m", "property": "electric field gradients and quadrupole couplings", "method": {"name": "r²SCAN", "program": "dft", "known_error": "In our tests on 74 crystals, 83 quadrupole couplings of various elements lay typically 10% from the measured ones, and within 25% four times in five, though small ones can be far off."}, "notes": ["Spin–orbit coupling is left out, which can move the gradients at and beside Sn. In our tests it moved some heavy elements' by next to nothing, and Bi's in Bi₂Se₃ by over half.", "The remaining notes are on the crystal's structure and ground state.", "r²SCAN puts the magnetic metals Cr, Fe and Co too low in energy beside many of their compounds, so one that has been made can seem unstable, most of all where that element is among its competing phases. r²SCAN puts grey tin, the reference for Sn, about 0.1 eV per atom too far below white tin, the metal (against the real difference in Mehl et al., arXiv:2010.07168). So a metal's formation energy can be about 0.1 eV too high for each Sn atom, as our fit to measured intermetallics also finds, with a wide scatter. That changes its energy above the hull only where elemental Sn is a competing phase."], "caution": "Some of these results are doubtful; see the notes after them.", "structure": {"cell": {"a": 4.445, "c": 21.999}, "sites": [["Co", "3a", 0, 0, 0], ["Pd", "3b", 0, 0, 0.5], ["Sn", "6c", 0, 0, 0.1197], ["Sn", "6c", 0, 0, 0.3712]], "relaxed_in": "r²SCAN", "starting_structure": "a guess, made by putting other elements into a known structure and scaling its cell"}, "values": {"sites": null}, "ground_state": {"method": "r²SCAN", "program": "dft", "energy_above_hull_meV_per_atom": 25, "magnetic_order": "none"}, "notes_on_the_results": {"notes": ["The gradients are for atoms at rest. Vzz is the tensor's principal value of largest size, in 10²¹ V/m², and η its asymmetry. C_Q is the size of eQVzz/h, for ⁵⁹Co, which has spin 7/2 and Q = +420 mb (Stone, IAEA, INDC(NDS)-0833, 2021). A site's number counts its element's sites in the structure's order. None is given as a value, since a gradient at Co didn't settle.", "The gradient at Co didn't settle, since its Vzz of about −0.31 changes by 0.09 on a coarser mesh of k-points.", "Vzz at other sites: Pd +0.69, Sn1 −7.58, Sn2 +7.79.", "At another element's site that isn't called unsure, a coarser mesh of k-points may change the gradient by up to a quarter, or by 0.04 × 10²¹ V/m² where it is small."]}, "run_times": {"this_property": ["r²SCAN single point with electric field gradients (6 atoms, 2,916 k-points): 10 s on 16 vCPUs (AMD EPYC).", "r²SCAN single point with electric field gradients (6 atoms, 1,372 k-points): 23 s on 4 vCPUs (Intel Xeon).", "Together these used 4.2 vCPU-minutes."]}}